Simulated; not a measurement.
{"formula": "Fr5PaO5", "space_group": "C2/m", "property": "refractive index and optical absorption", "method": {"name": "r²SCAN+rVV10 by independent particles, moved to HSE06's gap, without excitons, local fields, phonons or spin–orbit coupling", "program": "dft", "known_error": "In our tests on 54 crystals with direct gaps over 1.2 eV, it missed the refractive index measured below the gap by 3% on average, while Abbe numbers were about a quarter too high, and absorption near the edge was often only half the measured."}, "notes": ["If p, d or f levels of Pa form a band edge, spin–orbit coupling mixes them, which can brighten a weak or forbidden transition, though not one that parity forbids, and can shrink the spread between polarisations. r²SCAN+rVV10 misplaces the f levels of Pa, so the transitions from or to them are unreliable.", "The onsets share the error of HSE06's gap. In our three tests on gaps that end in an empty f level, HSE06 without spin–orbit coupling lay 0 to 1.1 eV above the measured optical gap.", "The remaining notes are on the crystal's structure and ground state.", "Nearly all the compounds of Fr from which the hull is built are copies of like elements' compounds, so a missing competing phase is likelier than usual.", "Few compounds of Pa have been made, so a missing competing phase is likelier than usual.", "Where empty 5f levels set the gap, that in r²SCAN+rVV10 can be far narrower than a hybrid functional's, and we haven't tested it against measurement.", "With spin–orbit coupling a gap in r²SCAN+rVV10 is usually too narrow, so it needn't be nearer the real one than the gap without."], "caution": "Some of these results are doubtful; see the notes after them.", "structure": {"cell": {"a": 13.644, "b": 5.449, "c": 8.295, "beta": 109.93}, "sites": [["Fr", "2a", 0, 0, 0], ["Fr", "4i", 0.3209, 0, 0.1865], ["Fr", "4i", 0.3329, 0, 0.6741], ["Pa", "2c", 0, 0, 0.5], ["O", "2d", 0, 0.5, 0.5], ["O", "4i", 0.1088, 0, 0.7497], ["O", "4i", 0.1225, 0, 0.3971]], "relaxed_in": "r²SCAN+rVV10", "starting_structure": "a guess, made by putting other elements into another crystal's structure, with its cell estimated from like compounds, by learned potentials and a fit to DFT's volumes"}, "values": {"refractive_index_at_long_wavelengths": 1.95, "electronic_permittivity": 3.81, "refractive_index_at_589_nm": 2.01, "refractive_index_at_589_nm_by_polarisation": {"along b": 1.95, "at 27° from c": 2.0, "at 47° from a": 2.08}, "birefringence_at_long_wavelengths": 0.105, "birefringence_at_589_nm": 0.137, "abbe_number": null, "onset_of_direct_absorption_at_1_per_μm_eV": 2.94, "onset_above_band_gap_eV": 0.65, "onset_of_direct_absorption_at_10_per_μm_eV": 4.68, "direct_absorption_at_589_nm_per_μm": 0, "efficiency_of_an_ideal_solar_cell_0.5_μm_thick_by_direct_absorption_percent": 5.9}, "ground_state": {"method": "r²SCAN+rVV10", "program": "dft", "energy_above_hull_meV_per_atom": 0, "magnetic_order": "none"}, "notes_on_the_results": {"notes": ["Every transition is moved up by 0.86 eV, which makes the least direct gap 2.38 eV, as in HSE06. The band gap in HSE06 is 2.29 eV, and without phonons nothing is absorbed between the two.", "The transition across r²SCAN+rVV10's least direct gap, at Γ, is forbidden or nearly so: its Kane energy 2|p|²/m is under 0.01 eV. No transition at that point up to 3.0 eV higher has a mean Kane energy of 1 eV.", "Direct absorption that is under 1 per μm, but can still matter in a thick piece, begins at the least direct gap of 2.38 eV.", "Some polarisation reaches 1 per μm at 2.72 eV, and at 3.22 eV all of them do, a spread of 0.50 eV. The first polarisation lies at 53° from c and the last along b, 90° apart.", "Up to 9 eV, the mean ε₂, smoothed by 0.1 eV, has peaks of 0.56 at 3.4 eV and 3.4 at 7.0 eV.", "The mean index rises by 0.0604 from 656 to 486 nm, for an Abbe number of 16.7, which doesn't count, since the crystal absorbs at or near those wavelengths.", "Sunlight (AM1.5G) offers 9.1 mA/cm² above the band gap of 2.29 eV, of which a film 500 nm thick on a mirror, with no reflection at its front, absorbs 3.2 by direct transitions. With only the radiative loss of a perfect absorber with that gap, a film's efficiency would be 5.9%.", "Spin–orbit coupling, which is left out, narrows the least direct gap by 0.16 eV, and may move the onsets by as much."]}, "run_times": {"this_property": ["HSE06 single point with band energies (11 atoms, 50 k-points, bands at 4 k-points): 8.8 min on 32 vCPUs (Intel Xeon).", "r²SCAN+rVV10 single point with independent-particle optics, 2 runs (11 atoms, 60 k-points): 58 s (1 k-point for the optics, 32 empty bands) and 9.8 min (65 empty bands, k·p interpolation between the k-points) on 4 vCPUs (Intel Xeon).", "Together these used 5.4 vCPU-hours."]}}